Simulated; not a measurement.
{"formula": "TlNdSe2", "space_group": "R-3m", "property": "Seebeck coefficient against doping and temperature", "of": {"carriers": "electrons"}, "method": {"name": "Boltzmann equation at a constant relaxation time, on HSE06's bands without spin–orbit coupling, as our own script fitted them to its levels and r²SCAN's", "program": "Our DFT code and BoltzTraP2 26.3.1", "known_error": "In our only tests with gaps over 1 eV in r²SCAN, on three oxides and TiCoSb, whose gaps reach 2.2 eV, it fell short of all 14 measured coefficients, typically by a third. Those tests were with spin–orbit coupling."}, "notes": ["Each mass is that of one parabolic band with as many electrons and the same conductivity or Seebeck coefficient.", "The values without an axis are for grains of all orientations side by side.", "While one sign of carrier conducts, the coefficient depends on how the relaxation time changes with energy, and not on its length. The second set of values has scattering in proportion to the density of states, which in doped crystals missed measurements by more, nearly always falling short, and sometimes had the wrong sign.", "The highest power factor is sought among the dopings of 10¹⁷ to 10²¹ per cm³ that give the coefficient the carriers' own sign, and leave the Fermi level within 0.5 eV of the gap.", "Doping only moves the Fermi level in the static crystal's bands, which is crude at 10²¹ per cm³. Phonon drag and polarons are left out, and whether the crystal can be so doped or so heated isn't calculated.", "The remaining notes are on the crystal's structure and ground state.", "Nd is calculated as trivalent, with its 4f electrons held in the core, so their moment and levels are left out. Its PAW file is pslibrary's, regenerated with an added f projector that was set by agreement with VASP.", "The gap in r²SCAN+rVV10 is typically 20 to 30% too narrow, by our tests.", "The ground state's values with spin–orbit coupling are our DFT code's without it, plus the changes that VASP finds in r²SCAN, since our DFT code can't add it with our PAW files that hold 4f electrons in the core."], "caution": "Some of these results are doubtful; see the notes after them.", "structure": {"cell": {"a": 4.277, "c": 23}, "sites": [["Tl", "3a", 0, 0, 0], ["Nd", "3b", 0, 0, 0.5], ["Se", "6c", 0, 0, 0.2379]], "relaxed_in": "r²SCAN+rVV10", "starting_structure": "a calculated one from the Materials Project"}, "values": {"net_doping_per_cm3": [1e+18, 1e+19, 1e+20, 1e+21], "seebeck_coefficient_microvolt_per_K": {"300 K": [-598, -401, -212, -68], "600 K": [-689, -491, -295, -116], "900 K": [-735, -537, -340, -151]}, "seebeck_coefficient_with_scattering_by_density_of_states_microvolt_per_K": {"300 K": [-544, -347, -161, -54], "600 K": [-642, -444, -251, -96], "900 K": [-697, -499, -304, -127]}, "seebeck_coefficient_by_axis_microvolt_per_K": {"a": {"300 K": [-600, -403, -214, -70], "600 K": [-692, -494, -298, -118], "900 K": [-737, -539, -342, -152]}, "c": {"300 K": [-569, -371, -178, -17], "600 K": [-634, -436, -238, -55], "900 K": [-681, -483, -286, -112]}}, "conductivity_over_relaxation_time_1e18_per_ohm_m_s": {"300 K": [0.042, 0.42, 4.2, 37], "600 K": [0.039, 0.39, 3.9, 36], "900 K": [0.037, 0.37, 3.7, 35]}, "conductivity_over_relaxation_time_by_axis_1e18_per_ohm_m_s": {"a": {"300 K": [0.059, 0.59, 5.8, 54], "600 K": [0.056, 0.56, 5.6, 53], "900 K": [0.053, 0.53, 5.3, 51]}, "c": {"300 K": [0.0086, 0.085, 0.79, 3.5], "600 K": [0.0056, 0.056, 0.53, 3.0], "900 K": [0.0041, 0.04, 0.39, 2.6]}}, "undoped_seebeck_coefficient_microvolt_per_K": {"900 K": 350}, "undoped_seebeck_coefficient_with_scattering_by_density_of_states_microvolt_per_K": {"900 K": 894}, "undoped_seebeck_coefficient_by_axis_microvolt_per_K": {"a": {"900 K": 28}, "c": {"900 K": 925}}, "undoped_conductivity_over_relaxation_time_1e18_per_ohm_m_s": {"900 K": 0.00031}, "undoped_conductivity_over_relaxation_time_by_axis_1e18_per_ohm_m_s": {"a": {"900 K": 0.0003}, "c": {"900 K": 0.00034}}, "undoped_carriers_of_each_sign_per_cm3": {"900 K": 2400000000000000.0}, "fermi_level_above_the_conduction_band_bottom_eV": {"300 K": [-0.11, -0.05, 0.01, 0.15], "600 K": [-0.29, -0.17, -0.04, 0.13], "900 K": [-0.48, -0.3, -0.12, 0.11]}, "conductivity_mass_in_electron_masses": {"300 K": [0.67, 0.67, 0.68, 0.75], "600 K": [0.72, 0.72, 0.73, 0.78], "900 K": [0.76, 0.76, 0.77, 0.81]}, "seebeck_mass_in_electron_masses": {"300 K": [2.3, 2.3, 2.3, 2.3], "600 K": [2.3, 2.3, 2.3, 2.2], "900 K": [2.2, 2.2, 2.2, 2.1]}, "highest_power_factor_over_relaxation_time_1e10_W_per_m_K2_s": {"300 K": 22, "600 K": 52, "900 K": 80}, "doping_at_that_power_factor_per_cm3": {"300 K": 3e+20, "600 K": 6e+20, "900 K": 9e+20}, "seebeck_coefficient_at_that_power_factor_microvolt_per_K": {"300 K": -127, "600 K": -155, "900 K": -163}, "gap_of_these_bands_eV": 1.65}, "ground_state": {"method": "r²SCAN+rVV10", "program": "our DFT code", "energy_above_hull_meV_per_atom": 0, "magnetic_order_without_4f_moments": "none"}, "notes_on_the_results": {"notes": ["The bands are r²SCAN's, corrected by a fit to HSE06's own levels at 58 k-points. Near the edges the fit misses a point that is left out of it by about 2 meV, on average.", "The bands have a gap of 1.65 eV, against a gap of 1.37 eV in r²SCAN. The 4f electrons of Nd are held in the core. That leaves out their moments, which would scatter the carriers, and their levels, which may lie in the gap and trap them.", "Within 0.3 eV of their bottom, the conduction bands have minima at the zone-boundary point k = (0, 0.5, 1) (3 valleys). Here k is in the reciprocal axes of the conventional cell. Valleys with a barrier of under 15 meV between them count as one. Where two bands cross, the interpolation can make the crossing look like a valley.", "These bands leave out spin–orbit coupling, which our DFT code can't give with the PAW files that we made to hold 4f in the core. It would change the coefficient wherever it splits or moves a band's edge. In VASP's r²SCAN, the bands have a gap of 1.36 eV with it, and a gap of 1.39 eV without.", "The sums count the calculated bands' states within 1.2 eV of the band edges, with BoltzTraP2's limit on the Fermi function's argument (fd._FD_XMAX) set to 60. For the second set, our script finds the mean squared velocity at each energy in bins of 0.005 meV, on up to eight randomly shifted k-meshes.", "BoltzTraP2 interpolated the bands from 407 k-points that symmetry leaves distinct, and misses further points near the edges by about 1 meV. As a check, the sums were repeated with those further points in the interpolation, with other random shifts. That changes the given tables of Seebeck coefficients and conductivities by 1% or less, with a coefficient's size taken as at least 86 μV/K and at most 500.", "The undoped values hang on the gap, and the coefficient above all on the assumption that electrons and holes have the same relaxation time. At 900 K they hold only for a perfect crystal, since a real one's defects can outnumber so few carriers. At 300 and 600 K so few carriers cross the gap that they aren't given."]}, "run_times": {"this_property": ["Our DFT code, r²SCAN single point, 2 runs (4 atoms): 5 s (81 k-points) and 9 s (392 k-points) on 4 vCPUs (AMD EPYC).", "Our DFT code, r²SCAN single point with band energies, 6 runs (4 atoms, 81 k-points): from 4 s (bands at 10 k-points) to 15 s (bands at 257 k-points) on 4 vCPUs (AMD EPYC), summing to 47 s.", "Gaussian-process model of a hybrid's correction to the bands, 3 runs: 1 to 2 s each on 4 vCPUs (AMD EPYC), summing to 4 s.", "Our DFT code, HSE06 single point with band energies, 2 runs (4 atoms, 64 k-points, light settings): 1.8 min (bands at 20 k-points) and 1.9 min (bands at 28 k-points) on 16 vCPUs (AMD EPYC).", "BoltzTraP2, band interpolation and Boltzmann transport, 2 runs (4 atoms, 4 bands): 14 s (407 irreducible k-points) and 16 s (447 irreducible k-points) on 4 vCPUs (AMD EPYC).", "BoltzTraP2, band interpolation and search for valleys (4 atoms, 4 bands, 407 irreducible k-points): 4 s on 4 vCPUs (AMD EPYC).", "Together these used 66 vCPU-minutes."]}}